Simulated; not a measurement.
{"series": "Ions by the loss of Me from InMeL (L neutral), in the gas", "what_changes": "the ligand L", "about": "These values are gathered from the members' own records, and the series may have further members that aren't given here. A pair of members is compared in the methods that have both. The methods disagree on it if two put it in opposite orders, each by more than any stated margin, and it's otherwise too close to tell if one is within that margin. Signs are counted likewise. A percentage is null where the mean size is within the margin. Agreement between methods doesn't show that they're right.", "quantities": [{"quantity": "the threshold at 0 K of dissociative attachment, with the electron on what is lost, in eV"}, {"quantity": "the threshold at 0 K of dissociative ionisation, in eV", "methods_and_checks": ["A threshold is the least energy that an electron has to bring for the parts at rest, with no barrier or resonance calculated, and a negative one means that the step gives out energy. Single points in PySCF, in a triple-zeta basis with diffuse functions (quadruple zeta for CCSD(T)), on ωB97X-D3(BJ) structures, with a shared spin–orbit shift and, unless the value is vertical, zero-point energy. A member may never have been made. Each ion has the lowest form that any start reached. Other isomers weren't searched for, and may lie lower. The check that follows covers only the members that are marked as within it. On 16 measured thresholds of dissociative ionisation (of halomethanes, three hydrides and three carbonyls), ωB97M-V is off by a mean of 0.25 eV (2.1%), which passes the limit of 3% that was set beforehand, as do its trends."], "members": [{"member": "e⁻ + InMe(PH3) → In(PH3)⁺ + CH3 + 2 e⁻ (L = PH3, phosphine)", "ωB97M-V": 7.49, "PBE0-D3(BJ)": 7.37, "r²SCAN-D4": 7.34, "B2GP-PLYP-D3(BJ)": 7.33, "CCSD(T)": 7.46}, {"member": "e⁻ + InMe(AsH3) → In(AsH3)⁺ + CH3 + 2 e⁻ (L = AsH3, arsine)", "ωB97M-V": 7.56, "PBE0-D3(BJ)": 7.45, "r²SCAN-D4": 7.42, "B2GP-PLYP-D3(BJ)": 7.4, "CCSD(T)": 7.52}, {"member": "e⁻ + InMe(NH3) → In(NH3)⁺ + CH3 + 2 e⁻ (L = NH3, ammine)", "ωB97M-V": 7.21, "PBE0-D3(BJ)": 7.14, "r²SCAN-D4": 7.09, "B2GP-PLYP-D3(BJ)": 7.09, "CCSD(T)": 7.19}, {"member": "e⁻ + InMe(NMe3) → In(NMe3)⁺ + CH3 + 2 e⁻ (L = NMe3, trimethylamine)", "ωB97M-V": 7.08, "PBE0-D3(BJ)": 6.97, "r²SCAN-D4": 6.94, "B2GP-PLYP-D3(BJ)": 6.89, "CCSD(T)": 7.03}, {"member": "e⁻ + InMe(OH2) → In(OH2)⁺ + CH3 + 2 e⁻ (L = OH2, aqua)", "ωB97M-V": 7.36, "PBE0-D3(BJ)": 7.3, "r²SCAN-D4": 7.27, "B2GP-PLYP-D3(BJ)": 7.25, "CCSD(T)": 7.33}], "agreement": {"margin": 0.05, "all methods": {"on_each_member's_sign": {"agree": 5, "disagree": 0}, "on_each_pair's_order": {"agree": 10, "disagree": 0}}, "PBE0-D3(BJ) against ωB97M-V": {"on_each_member's_sign": {"agree": 5, "disagree": 0}, "on_each_pair's_order": {"agree": 10, "disagree": 0}, "mean_difference": -0.094, "mean_absolute_difference_as_percent_of_the_mean_size": 1.3, "mean_absolute_difference_in_changes_between_members_as_percent_of_their_mean_size": 12.9}, "r²SCAN-D4 against ωB97M-V": {"on_each_member's_sign": {"agree": 5, "disagree": 0}, "on_each_pair's_order": {"agree": 10, "disagree": 0}, "mean_difference": -0.128, "mean_absolute_difference_as_percent_of_the_mean_size": 1.7, "mean_absolute_difference_in_changes_between_members_as_percent_of_their_mean_size": 11.3}, "B2GP-PLYP-D3(BJ) against ωB97M-V": {"on_each_member's_sign": {"agree": 5, "disagree": 0}, "on_each_pair's_order": {"agree": 10, "disagree": 0}, "mean_difference": -0.148, "mean_absolute_difference_in_changes_between_members_as_percent_of_their_mean_size": 16.1}, "CCSD(T) against ωB97M-V": {"on_each_member's_sign": {"agree": 5, "disagree": 0}, "on_each_pair's_order": {"agree": 10, "disagree": 0}, "mean_difference": -0.034, "mean_absolute_difference_as_percent_of_the_mean_size": 0.5, "mean_absolute_difference_in_changes_between_members_as_percent_of_their_mean_size": 5.6}}}, {"quantity": "the threshold at 0 K of dissociative attachment, with the electron on what remains, in eV"}]}